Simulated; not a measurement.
{"material": "NiAl(110) on HfO₂(−111) (baddeleyite structure)", "family": "metal films on oxides and halides", "design": {"metal": "NiAl(110)", "substrate": "HfO2(-111)"}, "interface": "NiAl(110) on HfO₂(−111) (baddeleyite structure)", "metal_structure": "caesium chloride", "model": "A clean film on a clean face, at 0 K. It is strained to a common cell with at least six of its atoms to a layer, and never to a smaller one or a multiple of that, even where the two lattices match, so it usually meets the face at many different sites. The work of adhesion is the work to part them, or twice the metal's surface energy if that is less. The contact angle follows from it by the Young–Dupré equation.", "method": "r²SCAN+rVV10 with PAW at 450 eV, in the DFT code. The learned potential PET-MAD searched for the face's reconstruction and the film's placing, and DFT relaxed the lowest that it found, with the ceramic's lower half held and the film's outer layers rigid. There is no dipole correction. Each material's crystal and surface energy, and an insulator's band edges, were calculated once beforehand, and aren't among this design's timed runs.", "check_against_measurements": {"summary": "The work of adhesion was compared with published wetting, mostly read at second hand (Harding 1970, Ogino 1973, Li 1992, Gladkikh 2015, and others). Nearly all is of liquid drops, whose works were divided by 0.78, the median ratio of the liquids' measured tensions to the calculated surface energies. On 46 pairs, changes were 0.73 J/m² off, against 0.84 for predicting none, but changes of substrate alone were no better than predicting none, and Fe, Co and Ni on silica came out about 1 J/m² too low. So the least change is supported only for a change of metal. A single contact angle, fitted to all pairs, does better, at 0.60. Pairs that reacted in the laboratory were left out, though some are allowed here, such as Ti on MgO. The angle was not scored, and the height and the barrier are unchecked. Three pairs that were found later, on Y₂O₃ and BaTiO₃, were missed by 0.4 to 0.6 J/m², and leave those figures nearly as they are. Only 16 of the listed crystals were compared, so the rest are unchecked, as are films of Sb, Bi and compounds.", "properties": {"work of adhesion": {"bar": "missed, with an error in a change of 0.73 J/m² where at most 0.45 was allowed, and 73% of signs right where 80% were needed", "least_change_taken_as_resolved": "0.8 J/m²"}}, "failed": {"a work of adhesion's change between two substrates": "an error in a change of 0.68 J/m², against a bar of 0.45 and 0.60 for predicting no change"}}, "warnings": ["The film is perfectly ordered, and none of its elements is let gather at a face. Its contact angle is only formal."], "work_of_adhesion_J_per_m2": 1.02, "work_to_part_J_per_m2": 1.02, "work_to_part_before_sides_relax_J_per_m2": 1.76, "work_to_part_by_PET_MAD_J_per_m2": 0.59, "given_back_as_sides_relax_J_per_m2": {"film": 0.15, "ceramic": 0.59}, "contact_angle_degrees": 119, "metal_surface_energy_J_per_m2": 2.0, "ceramic_surface_energy_mean_of_both_faces_J_per_m2": 1.49, "first_layer_above_highest_ceramic_atom_angstrom": 1.63, "first_layer_to_nearest_ceramic_atom": {"Al–O": {"least_angstrom": 1.84, "mean_angstrom": 2.5, "film_atoms": 11, "film_atoms_near_the_least": 5, "near_means_within_angstrom": 0.35}, "Al–Hf": {"least_angstrom": 2.91, "mean_angstrom": 3.21, "film_atoms": 11, "film_atoms_near_the_least": 6, "near_means_within_angstrom": 0.35}, "Ni–O": {"least_angstrom": 2.07, "mean_angstrom": 2.75, "film_atoms": 11, "film_atoms_near_the_least": 3, "near_means_within_angstrom": 0.35}, "Ni–Hf": {"least_angstrom": 2.77, "mean_angstrom": 3.24, "film_atoms": 11, "film_atoms_near_the_least": 3, "near_means_within_angstrom": 0.35}}, "in_the_top_angstrom_of_a_cell_of_the_bare_face": "4 O and 1 Hf", "area_angstrom2": 131.0, "film_principal_strains": [0.047, -0.0151], "angle_as_laid_between_film_shortest_in_plane_bond_and_face_shortest_repeat_degrees": 44.7, "k_mesh": [3, 3, 1], "electron_barrier_with_HSE06_edges_eV": 1.95, "ceramic_HSE06_gap_on_its_mesh_eV": 5.71, "barrier_range_over_the_middle_atoms_eV": 0.96, "barrier_definition": "The bulk's HSE06 conduction edge, lined up on the electrostatic potential at the slab's middle atoms, less the slab's r²SCAN+rVV10 Fermi level. The range is the span of those atoms' line-ups. That span is between single sites of a thin, relaxed slab, and isn't the mean's error. In 173 test designs the innermost atoms alone moved the mean by at most about 0.25 eV.", "bulk_HSE06_and_r2SCAN_edges_seconds_on_16_CPUs": 60, "crystals": ["HfO₂ is indexed in P21/c, with a = 5.092 Å, b = 5.184 Å, c = 5.259 Å, β = 99.3°, as DFT relaxed it.", "NiAl is indexed in Pm-3m, with a = 2.857 Å, as DFT relaxed it. It started from the Crystallography Open Database's entry 9008802, which PET-MAD relaxed first."], "structure_relaxed_by_PET_MAD": {"cell_angstrom": [[9.924, 6.513, 0.0], [-10.182, 6.513, 0.0], [0.0, 0.0, 27.586]], "elements": ["O", "O", "O", "O", "O", "O", "O", "O", "O", "Hf", "Hf", "Hf", "O", "O", "O", "Hf", "Hf", "Hf", "Hf", "Hf", "Hf", "O", "O", "O", "Hf", "Hf", "Hf", "O", "O", "O", "O", "O", "O", "O", "O", "O", "O", "O", "O", "O", "O", "O", "O", "O", "O", "Hf", "Hf", "Hf", "O", "O", "O", "Hf", "Hf", "Hf", "Hf", "Hf", "Hf", "O", "O", "O", "Hf", "Hf", "Hf", "O", "O", "O", "O", "O", "O", "O", "O", "O", "O", "O", "O", "O", "O", "O", "O", "O", "O", "Hf", "Hf", "Hf", "O", "O", "O", "Hf", "Hf", "Hf", "Hf", "Hf", "Hf", "O", "O", "O", "Hf", "Hf", "Hf", "O", "O", "O", "O", "O", "O", "O", "O", "O", "Al", "Al", "Al", "Al", "Al", "Al", "Al", "Al", "Al", "Al", "Al", "Ni", "Ni", "Ni", "Ni", "Ni", "Ni", "Ni", "Ni", "Ni", "Ni", "Ni", "Al", "Al", "Al", "Al", "Al", "Al", "Al", "Al", "Al", "Al", "Al", "Ni", "Ni", "Ni", "Ni", "Ni", "Ni", "Ni", "Ni", "Ni", "Ni", "Ni", "Al", "Al", "Al", "Al", "Al", "Al", "Al", "Al", "Al", "Al", "Al", "Ni", "Ni", "Ni", "Ni", "Ni", "Ni", "Ni", "Ni", "Ni", "Ni", "Ni", "Al", "Al", "Al", "Al", "Al", "Al", "Al", "Al", "Al", "Al", "Al", "Ni", "Ni", "Ni", "Ni", "Ni", "Ni", "Ni", "Ni", "Ni", "Ni", "Ni"], "positions_angstrom": [[-1.777, 8.103, 5.5], [1.703, 1.59, 5.5], [4.925, 8.103, 5.5], [1.171, 8.955, 5.941], [-5.531, 8.955, 5.941], [-2.051, 2.442, 5.941], [-0.294, 12.294, 6.031], [3.186, 5.781, 6.031], [-3.516, 5.781, 6.031], [3.168, 8.015, 6.378], [-3.534, 8.015, 6.378], [-0.054, 1.502, 6.378], [3.315, 10.131, 6.38], [-3.387, 10.131, 6.38], [0.093, 3.618, 6.38], [1.325, 10.902, 6.647], [4.805, 4.388, 6.647], [-1.897, 4.388, 6.647], [-5.298, 5.097, 6.925], [-2.076, 11.61, 6.925], [1.404, 5.097, 6.925], [-7.236, 5.974, 6.684], [6.168, 5.974, 6.684], [-0.534, 5.974, 6.684], [-0.424, 8.026, 6.936], [-7.126, 8.026, 6.936], [6.279, 8.026, 6.936], [-0.626, 10.174, 7.434], [2.854, 3.661, 7.434], [-3.848, 3.661, 7.434], [1.572, 7.061, 7.64], [-5.13, 7.061, 7.64], [8.274, 7.061, 7.64], [-2.363, 7.959, 7.983], [1.117, 1.445, 7.983], [4.339, 7.959, 7.983], [1.56, 10.605, 8.615], [5.04, 4.091, 8.615], [-1.662, 4.091, 8.615], [-5.583, 4.788, 8.985], [-2.361, 11.302, 8.985], [1.119, 4.788, 8.985], [-0.148, 8.24, 9.221], [-6.85, 8.24, 9.221], [6.554, 8.24, 9.221], [-0.392, 10.426, 9.527], [3.088, 3.913, 9.527], [-3.614, 3.913, 9.527], [-0.188, 12.456, 9.63], [3.292, 5.942, 9.63], [-3.41, 5.942, 9.63], [1.348, 6.828, 9.787], [-5.354, 6.828, 9.787], [8.05, 6.828, 9.787], [-2.122, 7.497, 9.957], [1.358, 0.984, 9.957], [4.58, 7.497, 9.957], [2.647, 8.389, 10.11], [-4.054, 8.387, 10.127], [-0.582, 1.871, 10.115], [2.842, 10.4, 10.21], [-3.864, 10.41, 10.216], [-0.39, 3.89, 10.225], [-7.317, 6.071, 10.529], [6.072, 6.095, 10.571], [-0.58, 6.092, 10.565], [-1.884, 9.499, 10.792], [1.589, 3.003, 10.794], [4.82, 9.524, 10.801], [0.908, 10.262, 11.112], [4.402, 3.75, 11.103], [-2.301, 3.766, 11.135], [-5.161, 6.428, 11.822], [8.242, 6.438, 11.825], [1.588, 6.518, 11.885], [-2.321, 7.191, 12.159], [1.126, 0.71, 12.134], [4.334, 7.295, 12.212], [3.075, 10.656, 12.346], [-3.584, 10.702, 12.34], [-0.119, 4.18, 12.348], [-7.11, 6.329, 12.65], [6.303, 6.36, 12.695], [-0.327, 6.338, 12.69], [-0.24, 8.36, 13.031], [-6.952, 8.354, 12.92], [6.476, 8.387, 12.944], [-2.192, 9.225, 12.887], [1.312, 2.727, 12.922], [4.557, 9.306, 12.941], [1.085, 9.955, 13.088], [4.611, 3.386, 13.058], [-2.069, 3.41, 13.131], [-0.892, 10.792, 13.195], [2.636, 4.284, 13.224], [-4.042, 4.316, 13.221], [-3.862, 6.37, 13.371], [9.542, 6.317, 13.356], [2.905, 6.301, 13.48], [2.56, 8.566, 13.788], [-4.109, 8.488, 13.471], [-0.582, 1.998, 13.56], [1.312, 11.893, 13.814], [4.839, 5.347, 13.761], [-1.802, 5.397, 13.908], [-5.882, 6.205, 14.329], [7.672, 6.421, 14.413], [0.921, 5.981, 14.393], [3.819, 17.132, 16.113], [1.083, 17.75, 15.785], [0.377, 13.6, 16.13], [-1.759, 18.286, 15.783], [-2.487, 14.145, 15.852], [-3.515, 23.036, 16.109], [-4.36, 18.894, 16.249], [-5.221, 14.735, 16.07], [-7.036, 19.526, 15.92], [2.071, 21.818, 15.718], [-0.821, 22.425, 16.013], [5.59, 18.839, 16.163], [2.941, 19.484, 16.239], [2.044, 15.37, 16.036], [0.169, 20.132, 16.088], [-0.676, 15.921, 15.989], [-1.443, 11.797, 16.069], [-2.657, 20.703, 16.065], [-3.409, 16.45, 16.1], [-5.328, 21.4, 16.109], [-6.108, 17.054, 16.139], [-8.926, 17.685, 15.916], [4.315, 19.175, 18.113], [1.493, 19.769, 18.072], [0.697, 15.64, 18.025], [-1.224, 20.373, 18.014], [-2.024, 16.211, 18.02], [7.065, 18.585, 18.038], [-3.973, 20.973, 18.071], [-4.795, 16.778, 18.079], [3.452, 15.058, 18.034], [-7.572, 17.387, 17.984], [-10.279, 17.98, 18.0], [5.257, 16.833, 18.095], [2.436, 17.442, 18.058], [-8.482, 19.758, 18.065], [-0.271, 18.008, 17.908], [-1.108, 13.865, 18.015], [-2.142, 22.739, 18.1], [-2.941, 18.562, 18.096], [-3.814, 14.414, 18.034], [-5.802, 19.175, 18.052], [-6.63, 15.011, 18.061], [0.611, 22.106, 17.983], [3.876, 17.096, 20.066], [1.123, 17.688, 20.066], [0.291, 13.544, 20.066], [-1.63, 18.28, 20.066], [-2.462, 14.136, 20.066], [-3.552, 23.017, 20.066], [-4.384, 18.873, 20.066], [-5.216, 14.728, 20.066], [-7.138, 19.465, 20.066], [1.955, 21.833, 20.066], [-0.799, 22.425, 20.066], [5.669, 18.873, 20.066], [2.916, 19.465, 20.066], [2.084, 15.32, 20.066], [0.162, 20.057, 20.066], [-0.67, 15.912, 20.066], [-1.502, 11.767, 20.066], [-2.591, 20.649, 20.066], [-3.423, 16.504, 20.066], [-5.345, 21.241, 20.066], [-6.177, 17.096, 20.066], [-8.93, 17.688, 20.066], [4.292, 19.169, 22.086], [1.539, 19.761, 22.086], [0.707, 15.616, 22.086], [-1.215, 20.353, 22.086], [-2.046, 16.208, 22.086], [7.046, 18.577, 22.086], [-3.968, 20.945, 22.086], [-4.8, 16.8, 22.086], [3.461, 15.024, 22.086], [-7.553, 17.392, 22.086], [-10.307, 17.984, 22.086], [5.253, 16.8, 22.086], [2.5, 17.392, 22.086], [-8.514, 19.761, 22.086], [-0.254, 17.984, 22.086], [-1.086, 13.84, 22.086], [-2.175, 22.721, 22.086], [-3.007, 18.577, 22.086], [-3.839, 14.432, 22.086], [-5.761, 19.169, 22.086], [-6.593, 15.024, 22.086], [0.578, 22.129, 22.086]]}, "structure_relaxed_by_DFT": {"cell_angstrom": [[9.924, 6.513, 0.0], [-10.182, 6.513, 0.0], [0.0, 0.0, 27.586]], "elements": ["O", "O", "O", "O", "O", "O", "O", "O", "O", "Hf", "Hf", "Hf", "O", "O", "O", "Hf", "Hf", "Hf", "Hf", "Hf", "Hf", "O", "O", "O", "Hf", "Hf", "Hf", "O", "O", "O", "O", "O", "O", "O", "O", "O", "O", "O", "O", "O", "O", "O", "O", "O", "O", "Hf", "Hf", "Hf", "O", "O", "O", "Hf", "Hf", "Hf", "Hf", "Hf", "Hf", "O", "O", "O", "Hf", "Hf", "Hf", "O", "O", "O", "O", "O", "O", "O", "O", "O", "O", "O", "O", "O", "O", "O", "O", "O", "O", "Hf", "Hf", "Hf", "O", "O", "O", "Hf", "Hf", "Hf", "Hf", "Hf", "Hf", "O", "O", "O", "Hf", "Hf", "Hf", "O", "O", "O", "O", "O", "O", "O", "O", "O", "Al", "Al", "Al", "Al", "Al", "Al", "Al", "Al", "Al", "Al", "Al", "Ni", "Ni", "Ni", "Ni", "Ni", "Ni", "Ni", "Ni", "Ni", "Ni", "Ni", "Al", "Al", "Al", "Al", "Al", "Al", "Al", "Al", "Al", "Al", "Al", "Ni", "Ni", "Ni", "Ni", "Ni", "Ni", "Ni", "Ni", "Ni", "Ni", "Ni", "Al", "Al", "Al", "Al", "Al", "Al", "Al", "Al", "Al", "Al", "Al", "Ni", "Ni", "Ni", "Ni", "Ni", "Ni", "Ni", "Ni", "Ni", "Ni", "Ni", "Al", "Al", "Al", "Al", "Al", "Al", "Al", "Al", "Al", "Al", "Al", "Ni", "Ni", "Ni", "Ni", "Ni", "Ni", "Ni", "Ni", "Ni", "Ni", "Ni"], "positions_angstrom": [[-1.777, 8.103, 5.5], [1.703, 1.59, 5.5], [4.925, 8.103, 5.5], [1.171, 8.955, 5.941], [-5.531, 8.955, 5.941], [-2.051, 2.442, 5.941], [-0.294, 12.294, 6.031], [3.186, 5.781, 6.031], [-3.516, 5.781, 6.031], [3.168, 8.015, 6.378], [-3.534, 8.015, 6.378], [-0.054, 1.502, 6.378], [3.315, 10.131, 6.38], [-3.387, 10.131, 6.38], [0.093, 3.618, 6.38], [1.325, 10.902, 6.647], [4.805, 4.388, 6.647], [-1.897, 4.388, 6.647], [-5.298, 5.097, 6.925], [-2.076, 11.61, 6.925], [1.404, 5.097, 6.925], [-7.236, 5.974, 6.684], [6.168, 5.974, 6.684], [-0.534, 5.974, 6.684], [-0.424, 8.026, 6.936], [-7.126, 8.026, 6.936], [6.279, 8.026, 6.936], [-0.626, 10.174, 7.434], [2.854, 3.661, 7.434], [-3.848, 3.661, 7.434], [1.572, 7.061, 7.64], [-5.13, 7.061, 7.64], [8.274, 7.061, 7.64], [-2.363, 7.959, 7.983], [1.117, 1.445, 7.983], [4.339, 7.959, 7.983], [1.56, 10.605, 8.615], [5.04, 4.091, 8.615], [-1.662, 4.091, 8.615], [-5.583, 4.788, 8.985], [-2.361, 11.302, 8.985], [1.119, 4.788, 8.985], [-0.148, 8.24, 9.221], [-6.85, 8.24, 9.221], [6.554, 8.24, 9.221], [-0.392, 10.426, 9.527], [3.088, 3.913, 9.527], [-3.614, 3.913, 9.527], [-0.188, 12.456, 9.63], [3.292, 5.942, 9.63], [-3.41, 5.942, 9.63], [1.348, 6.828, 9.787], [-5.354, 6.828, 9.787], [8.05, 6.828, 9.787], [-2.122, 7.497, 9.957], [1.358, 0.984, 9.957], [4.58, 7.497, 9.957], [2.637, 8.389, 10.084], [-4.061, 8.386, 10.112], [-0.592, 1.869, 10.097], [2.846, 10.393, 10.214], [-3.864, 10.409, 10.23], [-0.393, 3.885, 10.234], [-7.327, 6.063, 10.492], [6.056, 6.089, 10.543], [-0.591, 6.086, 10.531], [-1.892, 9.497, 10.766], [1.576, 3.0, 10.765], [4.81, 9.525, 10.763], [0.906, 10.269, 11.093], [4.397, 3.752, 11.081], [-2.303, 3.779, 11.116], [-5.171, 6.379, 11.78], [8.234, 6.37, 11.777], [1.58, 6.492, 11.837], [-2.328, 7.174, 12.131], [1.116, 0.681, 12.106], [4.319, 7.312, 12.191], [3.068, 10.624, 12.33], [-3.592, 10.676, 12.333], [-0.123, 4.169, 12.337], [-7.124, 6.31, 12.626], [6.298, 6.35, 12.686], [-0.335, 6.322, 12.669], [-0.237, 8.343, 12.937], [-6.957, 8.338, 12.798], [6.477, 8.39, 12.844], [-2.199, 9.207, 12.892], [1.302, 2.703, 12.926], [4.568, 9.305, 12.956], [1.081, 9.928, 13.066], [4.594, 3.354, 13.043], [-2.067, 3.388, 13.123], [-0.904, 10.766, 13.175], [2.606, 4.264, 13.19], [-4.049, 4.311, 13.166], [-3.872, 6.356, 13.344], [9.538, 6.29, 13.329], [2.901, 6.282, 13.443], [2.525, 8.536, 13.781], [-4.135, 8.45, 13.408], [-0.617, 1.954, 13.441], [1.3, 11.87, 13.778], [4.804, 5.333, 13.68], [-1.813, 5.402, 13.891], [-5.912, 6.225, 14.286], [7.639, 6.462, 14.333], [0.908, 5.982, 14.352], [3.826, 17.164, 16.042], [1.09, 17.766, 15.756], [0.371, 13.631, 16.065], [-1.769, 18.301, 15.745], [-2.475, 14.145, 15.793], [-3.491, 23.065, 16.049], [-4.359, 18.892, 16.205], [-5.213, 14.736, 15.998], [-7.033, 19.555, 15.877], [2.075, 21.825, 15.68], [-0.833, 22.434, 15.958], [5.608, 18.865, 16.154], [2.95, 19.501, 16.185], [2.04, 15.397, 15.969], [0.178, 20.148, 16.018], [-0.681, 15.963, 15.967], [-1.398, 11.809, 16.079], [-2.665, 20.724, 16.001], [-3.394, 16.44, 16.053], [-5.324, 21.444, 16.045], [-6.081, 17.053, 16.08], [-8.924, 17.685, 15.838], [4.308, 19.175, 18.065], [1.49, 19.77, 18.001], [0.704, 15.64, 17.973], [-1.229, 20.373, 17.939], [-2.027, 16.211, 17.971], [7.083, 18.592, 17.993], [-3.973, 20.974, 18.004], [-4.79, 16.777, 18.021], [3.454, 15.063, 17.963], [-7.566, 17.384, 17.9], [-10.25, 17.982, 17.958], [5.264, 16.845, 18.022], [2.432, 17.44, 17.984], [-8.468, 19.76, 17.99], [-0.275, 18.014, 17.858], [-1.105, 13.889, 17.945], [-2.134, 22.742, 18.047], [-2.933, 18.544, 18.034], [-3.81, 14.411, 17.968], [-5.811, 19.17, 17.997], [-6.628, 15.002, 18.006], [0.61, 22.1, 17.922], [3.88, 17.095, 19.996], [1.126, 17.687, 19.996], [0.294, 13.543, 19.996], [-1.627, 18.28, 19.996], [-2.459, 14.135, 19.996], [-3.549, 23.016, 19.996], [-4.381, 18.872, 19.996], [-5.213, 14.727, 19.996], [-7.134, 19.464, 19.996], [1.958, 21.832, 19.996], [-0.796, 22.424, 19.996], [5.672, 18.872, 19.996], [2.919, 19.464, 19.996], [2.087, 15.319, 19.996], [0.165, 20.056, 19.996], [-0.666, 15.911, 19.996], [-1.498, 11.766, 19.996], [-2.588, 20.648, 19.996], [-3.42, 16.503, 19.996], [-5.342, 21.24, 19.996], [-6.174, 17.095, 19.996], [-8.927, 17.688, 19.996], [4.296, 19.168, 22.017], [1.542, 19.76, 22.017], [0.71, 15.615, 22.017], [-1.212, 20.352, 22.017], [-2.043, 16.207, 22.017], [7.049, 18.576, 22.017], [-3.965, 20.944, 22.017], [-4.797, 16.799, 22.017], [3.464, 15.023, 22.017], [-7.55, 17.391, 22.017], [-10.304, 17.984, 22.017], [5.256, 16.799, 22.017], [2.503, 17.391, 22.017], [-8.511, 19.76, 22.017], [-0.251, 17.984, 22.017], [-1.082, 13.839, 22.017], [-2.172, 22.72, 22.017], [-3.004, 18.576, 22.017], [-3.836, 14.431, 22.017], [-5.758, 19.168, 22.017], [-6.59, 15.023, 22.017], [0.581, 22.128, 22.017]]}, "run_times": ["search of a film's placings with PET-MAD (196 atoms): 283 s on 16 vCPUs (AMD EPYC).", "r²SCAN+rVV10 relaxation of a slab, 5 runs (88 to 196 atoms): 76 to 1,017 s each on 16 vCPUs (AMD EPYC, Intel Xeon).", "r²SCAN+rVV10 levels of a slab (196 atoms): 353 s on 16 vCPUs (Intel Xeon)."]}